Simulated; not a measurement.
{"material": "Cu(001) on TiO₂(101) (anatase structure)", "family": "metal films on oxides and halides", "design": {"metal": "Cu(001)", "substrate": "anatase(101)"}, "interface": "Cu(001) on TiO₂(101) (anatase structure)", "metal_structure": "fcc", "model": "A clean film on a clean face, at 0 K. It is strained to a common cell with at least six of its atoms to a layer, and never to a smaller one or a multiple of that, even where the two lattices match, so it usually meets the face at many different sites. The work of adhesion is the work to part them, or twice the metal's surface energy if that is less. The contact angle follows from it by the Young–Dupré equation.", "method": "r²SCAN+rVV10 with PAW at 450 eV, in the DFT code. The learned potential PET-MAD searched for the face's reconstruction and the film's placing, and DFT relaxed the lowest that it found, with the ceramic's lower half held and the film's outer layers rigid. There is no dipole correction. Each material's crystal and surface energy, and an insulator's band edges, were calculated once beforehand, and aren't among this design's timed runs.", "check_against_measurements": {"summary": "The work of adhesion was compared with published wetting, mostly read at second hand (Harding 1970, Ogino 1973, Li 1992, Gladkikh 2015, and others). Nearly all is of liquid drops, whose works were divided by 0.78, the median ratio of the liquids' measured tensions to the calculated surface energies. On 46 pairs, changes were 0.73 J/m² off, against 0.84 for predicting none, but changes of substrate alone were no better than predicting none, and Fe, Co and Ni on silica came out about 1 J/m² too low. So the least change is supported only for a change of metal. A single contact angle, fitted to all pairs, does better, at 0.60. Pairs that reacted in the laboratory were left out, though some are allowed here, such as Ti on MgO. The angle was not scored, and the height and the barrier are unchecked. Three pairs that were found later, on Y₂O₃ and BaTiO₃, were missed by 0.4 to 0.6 J/m², and leave those figures nearly as they are. Only 16 of the listed crystals were compared, so the rest are unchecked, as are films of Sb, Bi and compounds.", "properties": {"work of adhesion": {"bar": "missed, with an error in a change of 0.73 J/m² where at most 0.45 was allowed, and 73% of signs right where 80% were needed", "least_change_taken_as_resolved": "0.8 J/m²"}}, "failed": {"a work of adhesion's change between two substrates": "an error in a change of 0.68 J/m², against a bar of 0.45 and 0.60 for predicting no change"}}, "warnings": ["A barrier below about 1 eV may be no barrier at all, since r²SCAN's Fermi level stops near its own conduction edge, which lies up to 0.8 eV below HSE06's.", "There is no Hubbard U, and no spin unless the metal is a magnet, so electrons that pass to the oxide's cations are poorly described."], "work_of_adhesion_J_per_m2": 1.03, "work_to_part_J_per_m2": 1.03, "work_to_part_before_sides_relax_J_per_m2": 1.32, "work_to_part_by_PET_MAD_J_per_m2": 0.7, "contact_angle_degrees": 119, "metal_surface_energy_J_per_m2": 2.02, "ceramic_surface_energy_mean_of_both_faces_J_per_m2": 0.91, "first_layer_above_highest_ceramic_atom_angstrom": 1.76, "first_layer_to_nearest_ceramic_atom": {"Cu–O": {"least_angstrom": 1.9, "mean_angstrom": 2.37}, "Cu–Ti": {"least_angstrom": 2.89, "mean_angstrom": 3.14}}, "in_the_top_angstrom_of_a_cell_of_the_bare_face": "2 O and 1 Ti", "area_angstrom2": 77.4, "film_principal_strains": [0.0175, -0.0003], "angle_as_laid_between_film_shortest_in_plane_bond_and_face_shortest_repeat_degrees": 0.0, "k_mesh": [4, 3, 1], "electron_barrier_with_HSE06_edges_eV": 0.15, "ceramic_HSE06_gap_on_its_mesh_eV": 3.67, "barrier_range_over_the_middle_atoms_eV": 0.17, "barrier_definition": "The bulk's HSE06 conduction edge, lined up on the electrostatic potential at the slab's middle atoms, less the slab's r²SCAN+rVV10 Fermi level. The range is the span of those atoms' line-ups. That span is between single sites of a thin, relaxed slab, and isn't the mean's error. In 173 test designs the innermost atoms alone moved the mean by at most about 0.25 eV.", "bulk_HSE06_and_r2SCAN_edges_seconds_on_16_CPUs": 140, "structure_relaxed_by_PET_MAD": {"cell_angstrom": [[-2.611, -7.086, 0.0], [9.616, -3.543, 0.0], [0.0, 0.0, 27.502]], "elements": ["O", "O", "O", "O", "Ti", "Ti", "Ti", "Ti", "O", "O", "O", "O", "O", "O", "O", "O", "Ti", "Ti", "Ti", "Ti", "O", "O", "O", "O", "O", "O", "O", "O", "Ti", "Ti", "Ti", "Ti", "O", "O", "O", "O", "O", "O", "O", "O", "Ti", "Ti", "Ti", "Ti", "O", "O", "O", "O", "O", "O", "O", "O", "Ti", "Ti", "Ti", "Ti", "O", "O", "O", "O", "O", "O", "O", "O", "Ti", "Ti", "Ti", "Ti", "O", "O", "O", "O", "Cu", "Cu", "Cu", "Cu", "Cu", "Cu", "Cu", "Cu", "Cu", "Cu", "Cu", "Cu", "Cu", "Cu", "Cu", "Cu", "Cu", "Cu", "Cu", "Cu", "Cu", "Cu", "Cu", "Cu", "Cu", "Cu", "Cu", "Cu", "Cu", "Cu", "Cu", "Cu", "Cu", "Cu", "Cu", "Cu", "Cu", "Cu", "Cu", "Cu", "Cu", "Cu", "Cu", "Cu", "Cu", "Cu", "Cu", "Cu"], "positions_angstrom": [[2.854, -5.076, 5.5], [4.159, -1.533, 5.5], [8.315, -5.076, 5.5], [7.01, -8.618, 5.5], [1.344, -4.518, 6.312], [0.039, -8.061, 6.312], [6.805, -4.518, 6.312], [5.5, -8.061, 6.312], [0.202, -6.11, 6.119], [1.507, -2.567, 6.119], [5.663, -6.11, 6.119], [4.357, -9.653, 6.119], [-0.496, -3.84, 6.902], [-1.802, -7.383, 6.902], [4.964, -3.84, 6.902], [3.659, -7.383, 6.902], [-1.495, -5.484, 6.95], [-0.19, -1.941, 6.95], [3.965, -5.484, 6.95], [2.66, -9.027, 6.95], [2.187, -4.829, 7.853], [0.882, -8.372, 7.853], [7.648, -4.829, 7.853], [6.343, -8.372, 7.853], [-1.166, -5.606, 8.957], [0.14, -2.063, 8.957], [4.295, -5.606, 8.957], [2.99, -9.149, 8.957], [2.61, -4.986, 9.723], [3.916, -1.443, 9.723], [8.071, -4.986, 9.723], [6.766, -8.528, 9.723], [1.61, -6.629, 9.87], [2.915, -3.086, 9.87], [7.07, -6.629, 9.87], [8.376, -3.086, 9.87], [0.862, -4.342, 10.439], [2.163, -0.795, 10.413], [6.317, -4.342, 10.42], [5.018, -7.882, 10.438], [-0.167, -5.976, 10.491], [1.14, -2.432, 10.485], [5.294, -5.972, 10.495], [6.602, -2.432, 10.484], [-1.829, -5.362, 11.343], [-0.527, -1.83, 11.34], [3.63, -5.364, 11.346], [2.332, -8.898, 11.342], [0.241, -6.16, 12.477], [1.582, -2.554, 12.456], [5.714, -6.109, 12.494], [4.416, -9.707, 12.453], [-1.516, -5.486, 13.277], [-0.2, -1.956, 13.273], [3.946, -5.48, 13.28], [2.661, -9.026, 13.272], [-1.22, -3.58, 13.369], [-2.527, -7.129, 13.349], [4.248, -3.567, 13.354], [2.946, -7.12, 13.375], [2.237, -4.844, 14.127], [0.986, -8.401, 14.282], [7.741, -4.879, 14.275], [6.401, -8.398, 14.165], [1.139, -6.451, 14.018], [2.461, -2.909, 13.99], [6.595, -6.461, 14.039], [7.92, -2.93, 13.988], [-0.473, -5.9, 14.848], [0.868, -2.316, 14.797], [5.005, -5.829, 14.88], [3.714, -9.432, 14.786], [12.365, -15.088, 16.627], [10.011, -14.21, 16.811], [7.639, -13.308, 16.679], [14.835, -15.929, 16.565], [13.314, -12.734, 16.69], [10.869, -11.854, 16.551], [8.442, -10.905, 16.675], [15.704, -13.584, 16.829], [11.526, -17.443, 16.621], [9.142, -16.56, 16.75], [6.742, -15.651, 16.634], [13.954, -18.32, 16.704], [13.205, -16.69, 18.394], [10.804, -15.839, 18.46], [8.332, -14.928, 18.443], [5.978, -14.023, 18.384], [14.029, -14.366, 18.422], [11.668, -13.448, 18.417], [9.256, -12.538, 18.424], [6.848, -11.698, 18.433], [14.899, -11.938, 18.438], [12.518, -11.112, 18.395], [10.122, -10.226, 18.409], [7.744, -9.302, 18.459], [12.42, -15.075, 20.221], [10.016, -14.189, 20.221], [7.612, -13.303, 20.221], [14.824, -15.96, 20.221], [13.29, -12.713, 20.221], [10.886, -11.827, 20.221], [8.482, -10.942, 20.221], [15.694, -13.599, 20.221], [11.55, -17.437, 20.221], [9.146, -16.551, 20.221], [6.742, -15.665, 20.221], [13.954, -18.322, 20.221], [13.187, -16.699, 22.002], [10.783, -15.813, 22.002], [8.379, -14.927, 22.002], [5.974, -14.042, 22.002], [14.057, -14.337, 22.002], [11.653, -13.451, 22.002], [9.249, -12.565, 22.002], [6.845, -11.68, 22.002], [14.927, -11.975, 22.002], [12.523, -11.089, 22.002], [10.119, -10.203, 22.002], [7.715, -9.318, 22.002]]}, "structure_relaxed_by_DFT": {"cell_angstrom": [[-2.611, -7.086, 0.0], [9.616, -3.543, 0.0], [0.0, 0.0, 27.502]], "elements": ["O", "O", "O", "O", "Ti", "Ti", "Ti", "Ti", "O", "O", "O", "O", "O", "O", "O", "O", "Ti", "Ti", "Ti", "Ti", "O", "O", "O", "O", "O", "O", "O", "O", "Ti", "Ti", "Ti", "Ti", "O", "O", "O", "O", "O", "O", "O", "O", "Ti", "Ti", "Ti", "Ti", "O", "O", "O", "O", "O", "O", "O", "O", "Ti", "Ti", "Ti", "Ti", "O", "O", "O", "O", "O", "O", "O", "O", "Ti", "Ti", "Ti", "Ti", "O", "O", "O", "O", "Cu", "Cu", "Cu", "Cu", "Cu", "Cu", "Cu", "Cu", "Cu", "Cu", "Cu", "Cu", "Cu", "Cu", "Cu", "Cu", "Cu", "Cu", "Cu", "Cu", "Cu", "Cu", "Cu", "Cu", "Cu", "Cu", "Cu", "Cu", "Cu", "Cu", "Cu", "Cu", "Cu", "Cu", "Cu", "Cu", "Cu", "Cu", "Cu", "Cu", "Cu", "Cu", "Cu", "Cu", "Cu", "Cu", "Cu", "Cu"], "positions_angstrom": [[2.854, -5.076, 5.5], [4.159, -1.533, 5.5], [8.315, -5.076, 5.5], [7.01, -8.618, 5.5], [1.344, -4.518, 6.312], [0.039, -8.061, 6.312], [6.805, -4.518, 6.312], [5.5, -8.061, 6.312], [0.202, -6.11, 6.119], [1.507, -2.567, 6.119], [5.663, -6.11, 6.119], [4.357, -9.653, 6.119], [-0.496, -3.84, 6.902], [-1.802, -7.383, 6.902], [4.964, -3.84, 6.902], [3.659, -7.383, 6.902], [-1.495, -5.484, 6.95], [-0.19, -1.941, 6.95], [3.965, -5.484, 6.95], [2.66, -9.027, 6.95], [2.187, -4.829, 7.853], [0.882, -8.372, 7.853], [7.648, -4.829, 7.853], [6.343, -8.372, 7.853], [-1.166, -5.606, 8.957], [0.14, -2.063, 8.957], [4.295, -5.606, 8.957], [2.99, -9.149, 8.957], [2.61, -4.986, 9.723], [3.916, -1.443, 9.723], [8.071, -4.986, 9.723], [6.766, -8.528, 9.723], [1.61, -6.629, 9.87], [2.915, -3.086, 9.87], [7.07, -6.629, 9.87], [8.376, -3.086, 9.87], [0.859, -4.341, 10.436], [2.163, -0.794, 10.432], [6.317, -4.341, 10.433], [5.015, -7.88, 10.436], [-0.16, -5.975, 10.516], [1.148, -2.433, 10.505], [5.299, -5.976, 10.516], [6.609, -2.435, 10.503], [-1.837, -5.354, 11.34], [-0.537, -1.823, 11.332], [3.622, -5.357, 11.344], [2.32, -8.892, 11.331], [0.236, -6.121, 12.495], [1.556, -2.57, 12.463], [5.693, -6.115, 12.497], [4.402, -9.673, 12.456], [-1.512, -5.477, 13.26], [-0.193, -1.94, 13.249], [3.945, -5.462, 13.263], [2.666, -9.012, 13.245], [-1.226, -3.571, 13.393], [-2.554, -7.112, 13.343], [4.225, -3.552, 13.356], [2.927, -7.108, 13.39], [2.238, -4.839, 14.171], [0.975, -8.393, 14.289], [7.728, -4.866, 14.268], [6.399, -8.388, 14.19], [1.139, -6.449, 14.056], [2.459, -2.903, 14.019], [6.598, -6.452, 14.05], [7.918, -2.918, 14.01], [-0.509, -5.942, 14.855], [0.866, -2.262, 14.789], [5.006, -5.797, 14.878], [3.691, -9.438, 14.773], [12.357, -15.084, 16.578], [10.016, -14.206, 16.78], [7.651, -13.315, 16.642], [14.833, -15.936, 16.555], [13.333, -12.739, 16.656], [10.876, -11.847, 16.524], [8.433, -10.897, 16.603], [15.705, -13.593, 16.802], [11.532, -17.449, 16.583], [9.155, -16.553, 16.715], [6.756, -15.648, 16.598], [13.958, -18.334, 16.671], [13.201, -16.694, 18.35], [10.81, -15.838, 18.414], [8.341, -14.928, 18.402], [5.982, -14.032, 18.337], [14.028, -14.369, 18.384], [11.671, -13.454, 18.367], [9.256, -12.532, 18.376], [6.861, -11.698, 18.384], [14.905, -11.944, 18.399], [12.524, -11.11, 18.345], [10.121, -10.227, 18.354], [7.749, -9.313, 18.411], [12.422, -15.078, 20.156], [10.018, -14.192, 20.156], [7.614, -13.307, 20.156], [14.827, -15.964, 20.156], [13.293, -12.716, 20.156], [10.889, -11.83, 20.156], [8.484, -10.945, 20.156], [15.697, -13.602, 20.156], [11.552, -17.44, 20.156], [9.148, -16.554, 20.156], [6.744, -15.668, 20.156], [13.956, -18.326, 20.156], [13.19, -16.702, 21.936], [10.785, -15.816, 21.936], [8.381, -14.93, 21.936], [5.977, -14.045, 21.936], [14.06, -14.34, 21.936], [11.656, -13.454, 21.936], [9.252, -12.568, 21.936], [6.847, -11.683, 21.936], [14.93, -11.978, 21.936], [12.526, -11.092, 21.936], [10.122, -10.207, 21.936], [7.718, -9.321, 21.936]]}, "run_times": ["search of a film's placings with PET-MAD (120 atoms): 129 s on 16 vCPUs (AMD EPYC).", "r²SCAN+rVV10 relaxation of a slab, 5 runs (48 to 120 atoms): 31 to 329 s each on 16 vCPUs (AMD EPYC).", "r²SCAN+rVV10 levels of a slab (120 atoms): 123 s on 16 vCPUs (Intel Xeon)."]}